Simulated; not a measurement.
{"formula": "RbHfF5", "space_group": "Cmce", "property": "point defect", "of": {"defect": "F vacancy", "site": ["F", "16g", 0.1443, 0.2142, 0.2895]}, "method": {"name": "r²SCAN supercell at one k-point, searched from several starting structures in PBEsol, corrected for its size, and set against HSE06's band edges", "program": "VASP 6.6.1, with our DFT code for the band edges and the permittivity, and pydefect 0.10.1 for the correction", "known_error": "Seven anion vacancies' levels were 0.6 eV from measured ones on average; formation energies were 0.5 eV off for Schottky and Frenkel pairs, nearly all in halides, and a like calculation of neutral oxygen vacancies was 0.8 eV off."}, "notes": ["Charges from +1 to −1 were calculated, in a supercell of 84 atoms whose images lie 11.1 Å apart. There, at one mean-value k-point, away from Γ, VASP relaxed eight defect structures with PBEsol, and then, with r²SCAN, the best at each charge that the defect held. A relaxation stops, often at its first step in the second functional, once it is predicted to gain under 4 meV more in the first or 8 meV in the second, and that gain is counted. One that runs out of steps may have up to 50 meV left. The size correction (after Kumagai and Oba) uses a static permittivity of 6.3 to 9.2 by axis. Of three sites it is on the one that is lowest at a charge of +1, by 0.09 and 0.72 eV in PBEsol. Its other charges were started only there, and on another site its levels may differ. Of the five sites that F has, only three were calculated.", "The remaining notes are on the crystal's structure and ground state.", "The gap of a halide in r²SCAN is typically 25 to 35% too narrow, by our tests."], "caution": "Some of these results are doubtful; see the notes after them.", "values": {"host_band_gap_eV": 9.11, "stable_charges": [1, 0, -1], "transition_levels": [{"charges": "+1/0", "above_valence_band_eV": 6.88, "below_conduction_band_eV": 2.24, "kind": "electron localised at the defect"}, {"charges": "0/-1", "above_valence_band_eV": null, "below_conduction_band_eV": null}], "formation_energy_with_fermi_level_at_valence_band_top_eV": {"+1": -6.35, "0": 0.52, "-1": 9.27}, "formation_energy_with_fermi_level_in_mid_gap_eV": -1.8, "growth_for_these_energies": {"favours_the_defect": "most", "chemical_potentials_from_elements_at_0_K_eV": {"F": -5.18}, "in_equilibrium_with": ["elemental Hf", "solid Rb₂HfF₆ from the Materials Project"]}, "opposite_growth": {"chemical_potentials_from_elements_at_0_K_eV": {"F": -1.09}, "in_equilibrium_with": ["F₂ gas at 1000 K and 1 bar"], "adds_to_formation_energy_eV": 4.09}, "unpaired_electrons": {"+1": 0, "0": 1, "-1": 0}, "capture_of_a_carrier": {"charge_before": 0, "captures": "hole", "zero_phonon_line_eV": 6.88, "relaxation_energy_eV": 2.17, "mean_phonon_energy_meV": 42, "huang_rhys_factor": 52.2, "classical_barrier_to_nonradiative_capture_eV": 2.55, "emission_peak_if_radiative_eV": 4.71, "emission_width_at_300_K_eV": 0.87}}, "structure": {"cell": {"a": 13.326, "b": 7.921, "c": 7.917}, "sites": [["Rb", "8d", 0.2033, 0, 0], ["Hf", "8f", 0, 0.1621, 0.3385], ["F", "8d", 0.4121, 0, 0], ["F", "8f", 0, 0.063, 0.7907], ["F", "8f", 0, 0.2096, 0.0643], ["F", "16g", 0.1443, 0.2142, 0.2895]], "relaxed_in": "r²SCAN", "starting_structure": "a measured one from the Crystallography Open Database"}, "ground_state": {"method": "r²SCAN", "program": "our DFT code", "energy_above_hull_meV_per_atom": 0, "magnetic_order": "none"}, "notes_on_the_results": {"notes": ["Aligned by the mean electrostatic potential, HSE06's valence-band top lies 1.06 eV below r²SCAN's, and its conduction-band bottom 0.60 eV above r²SCAN's, whose gap is 7.46 eV with the supercell's settings. These values leave out spin–orbit coupling, which narrows the ground state's gap by 0.03 eV. Unless it is said below, a deep level stays put while those edges move, so its depth changes by that edge's shift.", "At the level (+1/0) the electron is localised on a pair of Hf that were 3.90 Å apart. Its energy is taken from the orbital that it fills, in the distorted cell with that orbital empty, since r²SCAN would spread it out, and moves with the conduction-band bottom from r²SCAN to HSE06. The level (0/−1) isn't settled, since if the localised electron comes out too deep, it comes out too near the conduction band. The crossing (+1/−1) doesn't depend on that, and lies 7.81 eV above the valence-band top.", "At a charge of +1, one F atom nearby moves 1.9 Å, into the empty site (so that the vacancy is then on that atom's site), and then has 1 Hf at 1.97 Å and 1 Rb at 2.82 Å. At a charge of −1, one F atom nearby moves 2.3 Å, into the empty site (so that the vacancy is then on that atom's site), and then has 1 Hf at 2.01 Å and 1 Rb at 2.85 Å. At a charge of 0 the defect has the localised electron. It is shared by two Hf, which close from 3.90 to 3.53 Å and hold 39% of its orbital each.", "At a charge of 0 the defect can capture a hole from the valence-band top, which frees 6.88 eV. The atoms then move, by 5.2 amu^½ Å in mass-weighted distance, and give 2.17 eV to phonons, so the emission peaks at 4.71 eV. Of that relaxation, 0.62 eV is the correction for the cell's size, mostly for the ions' polarisation beyond it. The motion and its forces are only those within the cell. By the forces that set off that motion, the phonons' mean energy is 42 meV, and so the Huang–Rhys factor is 52. That makes the band 0.71 eV wide at half its height in the cold, and 0.87 eV at 300 K. The two states' parabolas cross 2.6 eV up, which is the classical barrier to capture without light. Any error in HSE06's gap passes into these energies. Stiff modes rule the phonons' mean energy, so the Huang–Rhys factor is a lower bound. The hole is taken from its band's edge, though by this method it first traps itself in this crystal, by 2.23 eV, which would lower the zero-phonon line by as much. In our tests in GaN, this method's emission peaks were 0.15 to 0.9 eV too low.", "By this method an electron also traps itself in the perfect crystal, by 1.10 eV, so no more than the rest of its depth binds it to the defect.", "These numbers aren't settled, and are only for information. Counted from the valence-band top, the runs put the level (0/−1) at 8.74 eV.", "F₂ is taken as no richer than at 1000 K and 1 bar, and all else is at 0 K. With the Fermi level less than 6.35 eV above the valence-band top its energy is below zero, so it would form until it had pushed the Fermi level back.", "The charge 0 may not be stable, since its electron moves with a band edge that may lie far beyond HSE06's. At a charge of +1 and −1 the vacancy has moved from the site that is named to a neighbouring one, which may be of another kind. Only the nearest neighbours are listed, so longer bonds may be left out. HSE06 often makes so wide a gap too narrow, by a few tenths of an eV or, in the widest, by over 2 eV, so levels may lie further from one edge or both than is given, and one just inside the true gap may be missed. The edges' error also passes into the formation energies of charged states, and of those with a shallow or localised carrier.", "The remaining notes are on the crystal's structure and ground state.", "The crystal's relaxation began in space group P2_1/c with 28 atoms in the primitive cell, and ended within 0.03 Å of the higher symmetry of space group Cmce."]}, "run_times": {"this_property": ["Our DFT code, r²SCAN single point (28 atoms, 3×3×3 k-mesh): 22 s on 4 vCPUs (Intel Xeon).", "Our DFT code, r²SCAN single point (28 atoms, 90 k-points): 8 s on 16 vCPUs (AMD EPYC).", "Our DFT code, HSE06 single point with band energies (28 atoms, 20 k-points, bands at 3 k-points): 3.7 min on 16 vCPUs (AMD EPYC).", "Our DFT code, r²SCAN single point with band energies (28 atoms, 48 k-points, bands at 4 k-points): 14 s on 16 vCPUs (Intel Xeon).", "Our DFT code, r²SCAN DFPT Γ-point phonons, permittivity and Born charges with their ground state (28 atoms, 3×3×3 k-mesh, further k-points of its own for the field's response): 77 s on 16 vCPUs (AMD EPYC).", "pydefect, finite-size charge corrections, 11 runs: 2 to 3 s each on 4 vCPUs, summing to 24 s.", "Its runs, timed or not, include those on the perfect crystal, and any on an element, but not those behind its hull of competing phases."]}}